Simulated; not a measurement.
{"formula": "Ta2RhIrSn2", "space_group": "Pm", "property": "spin–orbit splittings at the band edges", "method": {"name": "r²SCAN with spin–orbit coupling", "program": "dft", "known_error": "In our tests on 11 semiconductors with no atom heavier than tellurium, r²SCAN's split-off energies were typically 5% under the measured ones (in Carrier and Wei, arXiv:cond-mat/0403409), while its gaps are usually too narrow, and its spin splittings have had only one test against measurement (Sakano et al., arXiv:1205.3005)."}, "notes": ["The bands, and so the gap, were made self-consistent with spin–orbit coupling, with no atom moved.", "Coordinates of k are in the reciprocal axes of the conventional cell.", "The remaining notes are on the crystal's structure and ground state.", "In an intermetallic compound, boride, carbide or silicide of a transition metal, the gap in r²SCAN can be too wide as well as too narrow."], "values": {"r²SCAN_gap_without_the_coupling_eV": 1.17, "r²SCAN_gap_with_the_coupling_eV": 1.14, "valence_top_at": "near k = (0.04, 0, −0.08)", "conduction_bottom_at": "zone-boundary point k = (0.5, 0.5, −0.5)", "valence_spin_splitting_meV": 7, "valence_spin_splitting_coefficient_α_eV_Å": 0.13, "conduction_spin_splitting_meV": 0, "conduction_spin_splitting_coefficient_α_eV_Å": 0.1}, "structure": {"cell": {"a": 7.563, "b": 4.367, "c": 14.48, "beta": 100.03}, "sites": [["Ta", "1a", 0, 0, 0], ["Ta", "1a", 0.2492, 0, 0.7493], ["Ta", "1a", 0.4987, 0, 0.4987], ["Ta", "1a", 0.7495, 0, 0.2492], ["Ta", "1b", 0.0013, 0.5, 0.4998], ["Ta", "1b", 0.2507, 0.5, 0.2499], ["Ta", "1b", 0.5007, 0.5, 1], ["Ta", "1b", 0.7512, 0.5, 0.7497], ["Rh", "1a", 0.0626, 0, 0.1875], ["Rh", "1a", 0.5628, 0, 0.6868], ["Rh", "1a", 0.8124, 0, 0.4366], ["Rh", "1b", 0.563, 0.5, 0.1875], ["Ir", "1a", 0.3128, 0, 0.9373], ["Ir", "1b", 0.0624, 0.5, 0.6868], ["Ir", "1b", 0.3124, 0.5, 0.4366], ["Ir", "1b", 0.8128, 0.5, 0.9373], ["Sn", "1a", 0.1213, 0, 0.3734], ["Sn", "1a", 0.3756, 0, 0.1264], ["Sn", "1a", 0.6244, 0, 0.873], ["Sn", "1a", 0.8712, 0, 0.6229], ["Sn", "1b", 0.1256, 0.5, 0.8748], ["Sn", "1b", 0.3788, 0.5, 0.6255], ["Sn", "1b", 0.6283, 0.5, 0.3742], ["Sn", "1b", 0.876, 0.5, 0.1265]], "relaxed_in": "r²SCAN", "starting_structure": "a calculated one from the Open Quantum Materials Database"}, "ground_state": {"method": "r²SCAN", "program": "dft", "energy_above_hull_meV_per_atom": 0, "magnetic_order": "none"}, "notes_on_the_results": {"notes": ["Without the coupling, neither edge is a threefold level that lies clear of the other bands, so no split-off energy is given.", "Spins at the valence edge: the band's two branches lie 7.0 meV apart. The edge lies 0.046 Å⁻¹ from Γ, where time reversal makes them meet, and under 1 meV higher than the band there. Near Γ they part by 2αk, with a linear coefficient α of 0.13 eV Å along [0 1 0], under 0.05 along [2 0 −3], and next to nothing at right angles to both. The edge was found in a direction in which α is under 0.05 eV Å. The spins mix Rashba's pattern with Dresselhaus's. Their component along any one axis makes up at most 89% of their squared length, with each direction of k weighted by its splitting squared. Rashba's pattern makes up 79% of the spins' squared length, with the same weights.", "Spins at the conduction edge: the band's two branches lie within 1 meV of each other. Near the zone-boundary point k = (0.5, 0.5, −0.5) they part by 2αk, with a linear coefficient α of 0.10 eV Å roughly across [3 0 1] and next to nothing along it. The spins keep mostly to one axis, roughly along [1 0 −1]. Their component along it makes up 97% of their squared length, with each direction of k weighted by its splitting squared. But the spin–orbit field that splits the branches keeps less to one axis than the spins do, since they follow it more fully along some axes than along others. The field's share, which is the largest α² over the sum of α² along α's three principal axes, is 51%, and counts as the overall share. Rashba's pattern makes up 67% of the spins' squared length, with the same weights."]}, "run_times": {"this_property": ["r²SCAN+SOC single point with band energies (24 atoms, 24 k-points, with a search for the band edges over many further k-points): 4.3 min on 16 vCPUs (Intel Xeon)."]}}